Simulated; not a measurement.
{"fragment": "SiClCH3", "formula": "SiCH3Cl", "face": "Ni(111)", "about": "Part of a network of reactions for the thermal atomic layer deposition of Ni on itself. The slab was cut from the crystal at rev-vdW-DF2's lattice (a = 3.497 Å), and is 6.1 Å thick, with its lowest 50% of atoms held. It's a magnet in rev-vdW-DF2, with up to 0.7 μB on an atom, and the learned potentials that proposed its structures take no spin. In rev-vdW-DF2's tests of this slab with Cl, CO and an adatom, a finer k-mesh than the energies' moved an energy of adsorption by up to 0.01 eV (0.8%), a wider cell (where the site was the same) by 0.007 eV (0.4%), and more held layers by 0.01 eV (0.6%), where the percentages are of those energies' mean size. r²SCAN+rVV10 makes the clean slab a stronger magnet than rev-vdW-DF2 does (0.81 μB an atom against 0.65), and can stand apart on it: counted from CH₄ and H₂, it puts a C atom 0.48 eV higher, against at most 0.13 on the pure metals without spin.", "method": "Plane-wave PAW DFT. rev-vdW-DF2 made the structures and vibrations, from starts that learned potentials proposed, and r²SCAN+rVV10, optB88-vdW and RPBE are single points on those structures. optB88-vdW is close kin to rev-vdW-DF2, so their agreement shows little, and RPBE has no dispersion, so it binds large fragments too weakly. A star marks what is adsorbed. Each fragment is alone in its cell on a clean face, where a film that grows is crowded and rough. Energies are electronic, with no zero-point energy unless they say so. The slab is Ni64, with its lowest 32 atoms held, in a cell of 0.85 nm² by 22.5 Å, with a dipole correction. Its k-mesh is 2×2 shifted for structures and 3×3 shifted for energies, which are extrapolated from a Gaussian smearing of 0.2 eV. Each energy had a search for lower electronic states. rev-vdW-DF2's also tested for a magnet, and the other methods have spin only where it found one. Free molecules and solids were relaxed in rev-vdW-DF2 too, in cells and meshes of their own, and each method has one cutoff for them and the slab. Atoms count as bonded within 1.22 times the sum of their covalent radii plus 0.1 Å, and hollows of different stacking aren't told apart. Wavenumbers are with the slab held still, so by the reduced mass the stretch of a bond to one of its atoms is too low, by up to about half where that atom is much the lighter.", "search": "The learned potential PET-MAD relaxed 112 starts, which were made by docking it at random sites. It then tried 64 changes to the lowest. Another learned potential relaxed 144 more starts. DFT relaxed 3 of the proposed structures.", "known_errors": ["Against 9 binding energies of H, O and small molecules on Ru, Rh and Ir, derived from measurements, the mean absolute error was 0.33 eV (29% of the mean size) in rev-vdW-DF2, 0.49 (43%) in r²SCAN+rVV10, 0.33 (29%) in optB88-vdW and 0.29 (25%) in RPBE. In rev-vdW-DF2, all of them were too strong. RPBE's error is mostly that of NH₃ and two alkanes, which it binds too weakly or not at all. In rev-vdW-DF2, 7 differences between them of over 0.2 eV (0.61 on average) were 25% off, and 100% had the right sign. So rev-vdW-DF2 missed our pass mark (0.2 eV and 25%, with differences under 50% off and 85% right in sign). Trends between faces are barely tested. No measured case had a halogen, a precursor or a large ligand, or was on Mo or a compound.", "A random 75 early fragments were searched again, about three times as hard and from another seed. In rev-vdW-DF2 that found a state over 0.1 eV lower (3% of a mean formation energy) in 6 of them, by at most 0.8 eV. The larger ones among them had had about 50 to 65 starts on PET-MAD, where later ones have 112."], "first_starts_that_became_something_else_on_PET-MAD": {"SiCH3* + Cl*": 49}, "formation_energy_eV": {"reaction": "CH4(g) + SiH4(g) + HCl(g) → SiClCH3* + 3 H2(g)", "rev-vdW-DF2": -2.08, "r²SCAN+rVV10": -2.16, "optB88-vdW": -2.05, "RPBE": -1.06, "range": "1.10 eV, 60% of their mean size (0.11 eV without RPBE)", "signs": "agree"}, "in_rev-vdW-DF2": {"bonded": "Si to 4 Ni; Cl to 1 Ni", "bonds_to_the_slab_Å": {"Si5–Ni(s)": [2.19, 2.19, 2.68, 2.78], "Cl6–Ni(s)": [2.42]}, "own_bonds_Å": {"C1–H2": 1.1, "C1–H3": 1.1, "C1–H4": 1.1, "C1–Si5": 1.87, "Si5–Cl6": 2.22}, "bader_charge_e": 0.35, "bader_charges_e": {"C1": -0.72, "H2": 0.04, "H3": 0.04, "H4": 0.04, "Si5": 1.61, "Cl6": -0.66}, "work_function_eV": {"clean": 5.33, "with_it": 4.79}, "d_band_centre_of_the_bonded_atoms_when_clean_eV": -1.46, "moment_of_the_cell_μB": {"clean": 41.45, "with_it": 40.31}, "largest_move_of_a_slab_atom_Å": 0.13, "wavenumbers_cm-1": "39 57 87 96 133 176 217 284 343 698 716 768 1213 1385 1388 2938 3022 3031", "poses_and_their_eV_above_it_on_the_structures_mesh": [["Si to 4 Ni; Cl to 1 Ni", 0.0], ["Cl to 1 Ni", 2.88]], "structure_Å": "C1 0.00 0.00 3.39; H2 -0.67 0.65 3.97; H3 0.93 0.54 3.18; H4 0.22 -0.90 3.97; Si5 -0.82 -0.48 1.77; Cl6 -2.63 -1.52 2.54; Ni(s) 0.94 0.54 0.03; Ni(s) -2.76 -1.59 0.12; Ni(s) -1.53 0.61 0.01; Ni(s) -0.23 -1.63 0.01"}, "run_times": ["a search for a fragment's poses with the learned potential PET-MAD (70 atoms): 609 s on 16 vCPUs (Intel Xeon).", "relaxations with a learned potential, and not DFT (70 atoms): 27 s on one shared H100.", "rev-vdW-DF2 relaxation of a slab, 4 runs (64 to 70 atoms): 78 to 393 s each on 16 vCPUs (AMD EPYC, Intel Xeon).", "rev-vdW-DF2 single point on a slab, with a search for lower electronic states, 3 runs (64 to 70 atoms): 145 to 313 s each on 16 vCPUs (AMD EPYC, Intel Xeon).", "r²SCAN+rVV10 single point on a slab, with a search for lower electronic states, 2 runs (64 to 70 atoms): 550 to 849 s each on 16 vCPUs (Intel Xeon).", "optB88-vdW single point on a slab, with a search for lower electronic states, 2 runs (64 to 70 atoms): 158 to 910 s each on 16 vCPUs (AMD EPYC, Intel Xeon).", "RPBE single point on a slab, with a search for lower electronic states, 2 runs (64 to 70 atoms): 316 to 746 s each on 16 vCPUs (Intel Xeon).", "rev-vdW-DF2 force constants of an adsorbate by finite differences in the DFT code (70 atoms): 1,354 s on 16 vCPUs (AMD EPYC)."]}